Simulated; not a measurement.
{"formula": "YMnSi2", "space_group": "P2_1/m", "property": "magnetic moments under pressure", "method": {"name": "r²SCAN, from cells of slightly less and more volume with the shape and atoms relaxed, at 0 K", "program": "dft", "known_error": "In our tests of r²SCAN on three strongly magnetic metals, the net moment's fall with pressure was within 12% of the measured one in two of them, but three times too small in YFe₂, and in 29 crystals whose d ln m/d ln V was 1 or more, another meta-GGA found no magnetic order in half, and typically differed by a factor of two in the rest."}, "notes": ["The remaining notes are on the crystal's structure and ground state.", "r²SCAN can give a metal moments that are too large, or that the real one lacks, and can choose the wrong order."], "structure": {"cell": {"a": 4.491, "b": 3.792, "c": 8.274, "beta": 98.83}, "sites": [["Y", "2e", 0.0598, 0.25, 0.1947], ["Mn", "2e", 0.3913, 0.25, 0.6136], ["Si", "2e", 0.4653, 0.25, 0.9099], ["Si", "2e", 0.8575, 0.25, 0.5303]], "relaxed_in": "r²SCAN", "starting_structure": "a calculated one from the Alexandria database"}, "values": {"log_moment_slope_with_log_volume": 1.53, "hydrostatic_bulk_modulus_GPa": 98.3}, "ground_state": {"method": "r²SCAN", "program": "dft", "energy_above_hull_meV_per_atom": 7, "magnetic_order": "antiferromagnetic"}, "notes_on_the_results": {"notes": ["With 2% less and more volume (steps of 0.02 in ln V), and the shape and atoms relaxed, in the same magnetic order, the pressure changes by +2.05 and −1.88 GPa, which is a bulk modulus of 98.3 GPa. Each 1% of volume changes a by 0.33%, b by 0.32% and c by 0.35%, and the angles too.", "The integral of the spin density's size, which is 0.84 μB per atom, changes by −3.14% when squeezed and by +2.98% when stretched, so d ln m/d ln V is 1.53.", "The remaining notes are on the crystal's structure and ground state.", "The crystal lies 7 meV per atom above another structure of this formula, one built by analogy with a form of SmMnSi₂, in space group Cmcm."]}, "run_times": {"this_property": ["r²SCAN relaxation in a fixed cell, 7 runs (16 atoms, 330 k-points, spin-polarised): from 28 s (3 steps) to 2.5 min (4 steps) on 16 vCPUs, summing to 10 min."]}}